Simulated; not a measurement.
{"material": "amorphous Hf₂Si₂O₅N₂", "defect": "Nb in place of Hf", "method": "These results are calculated by density functional theory, in the hybrid HSE06 unless a key names another functional. The film is modelled by 6 periodic cells, with no surface, which were chosen from 12 for a low energy, a wide gap and few dangling bonds. First the learned potential PET-MAD-S 1.6 quenched them from the melt at about 70 K/ps, with springs to keep hot anions from pairing. r²SCAN then aged each by keeping whichever of over 100 local disturbances lowered it, and r²SCAN+rVV10 relaxed it to zero stress. Plain r²SCAN then relaxed its atoms once more. Each site is a random Hf atom of a cell. The film only relaxes about the defect, and isn't melted or annealed with it, so an impurity that was there during growth may be bonded otherwise. Our plane-wave PAW DFT code relaxed each charge at fixed volume and spin, first in r²SCAN (500 eV) from distorted starts and from the neighbouring charges' structures, and then in HSE06 (450 eV) from the best of those, at Γ. Spin–orbit coupling and zero-point motion are left out. Charged cells have Kumagai and Oba's correction, and vertical levels that of Gake et al., both in our own code, with the film's dielectric constants from perturbation theory in r²SCAN, at Γ in one to three of its cells.", "known_error": "In our tests, mostly on vacancies, H and main-group guests in oxides and nitrides, a site's thermodynamic level in HSE06 moved by 0.05 eV in VASP at the same structures (root mean square), by 0.2 in a cell four times as large, and by 0.2 with 60% more starts, which moved a mean of six sites by 0.1. Most hardly moved, and a few by 1 eV or more. Those starts moved HSE06's vertical levels by 0.4 eV, and formation energies in both HSE06 and r²SCAN by 0.2, apart from two sites in Si₃N₄. Where we compared them, HSE06's gaps of such cells lay from about 1.5 eV under measured ones (SiO₂ and AlN) to about 1 over (Nb₂O₅), so whether a level near an edge is in a real film's gap isn't settled.", "check_against_measurements": "We found no measured level of an identified defect in an amorphous nitride. In HSE06, eleven vertical levels in amorphous oxides were 0.9 eV from measured absorption, photoemission and detrapping energies (root mean square), which misses our bar of 0.6, though an absorption also has the attraction that these leave out. The error in a change was 1.2 eV, against 2.1 for predicting none. HSE06's thermodynamic levels in two silicate glasses failed against redox potentials in melts: under 80% of pairs were in order, and changes were worse than predicting none. A melt compensates each charge and these cells don't, and the errors follow the defect's charge, by about 1 eV for each unit.", "definitions": "A level is the Fermi level at which two relaxed charges are equal in energy, whatever barrier lies between them. A vertical level keeps the atoms of its first charge, and has no attraction between electron and hole. Each method's edges are its own highest filled and lowest empty levels of the same cell with nothing added. They can be tail states, and they and the film's own traps can lie on the miscoordinated atoms that a fast quench leaves. U is the level at which a charge gains an electron less that at which it loses one. It is given only at sites where every carrier is on or beside the defect, and the spin on the Nb changes in both steps with no bond between anions made or broken, so its mean needn't be the difference of the mean levels. A carrier counts as spread if under about half of it lies in a sphere of 15 atoms' volume. So small a cell can't hold a shallow, hydrogen-like state. A state with no unpaired electron is spin-restricted. Each method has its own state of each charge, which is the lowest that it found, except that one with a spread carrier has to be 0.7 eV lower to count, and one with a carrier trapped elsewhere 0.5 eV. Charges that weren't tried can be lower, as the film itself can trap further carriers. A bond is any contact within 0.45 Å of the covalent radii's sum that no third atom bridges at over 80°. Formation energies have the Fermi level at the method's own valence edge, and exchange atoms with bcc Nb and hcp Hf. They leave out what the glass itself gained, where undoing the defect shows a gain. If the Nb held all the change, its formal valence would be the charge plus 4. An atom's spin or share is that in its Voronoi cell.", "charges_tried": ["+1", "0", "−1"], "site": "2 of 6", "place_angstrom": [3.27, 5.1, 10.76], "bonds_of_the_Hf_that_was_there_in_r2scan": "O at 1.99, O at 2.02, O at 2.05, O at 2.08, N at 2.13 Å", "the_host_cells_atoms_by_number_of_bonds_in_r2scan": {"Hf": {"5": 5, "6": 8, "7": 7}, "N": {"3": 13, "4": 7}, "O": {"2": 19, "3": 27, "4": 4}, "Si": {"4": 20}}, "structure_before_relaxing_made_from_the_r2scan_host": {"lattice_angstrom": [[11.455, 0.449, -0.121], [0.453, 11.034, -0.232], [-0.119, -0.224, 11.105]], "positions_angstrom": {"Hf1": [3.42, 9.98, 8.93], "Hf2": [8.61, 2.33, 2.65], "Hf3": [7.91, 3.06, 6.14], "Hf4": [0.25, 1.92, 4.17], "Hf5": [-0.2, 7.0, 1.95], "Hf6": [10.84, 3.93, 0.81], "Hf7": [9.55, 0.52, 7.88], "Hf8": [0.76, 9.98, 2.59], "Hf9": [3.11, 8.39, 0.63], "Hf10": [9.37, 10.28, 3.95], "Hf11": [5.69, 11.09, 10.83], "Hf12": [2.98, 0.39, 5.94], "Hf13": [1.41, 6.32, 4.52], "Hf14": [5.5, 1.24, 3.21], "Hf15": [6.29, 0.53, 7.94], "Hf16": [2.29, 0.94, 0.86], "Hf17": [9.76, 4.88, 4.41], "Hf18": [0.36, 7.86, 10.0], "Hf19": [6.05, 4.34, 3.21], "N20": [8.46, 10.96, 8.68], "N21": [3.08, 7.4, 5.21], "N22": [2.16, 9.98, 4.39], "N23": [2.19, 0.65, 9.81], "N24": [6.29, 5.25, 1.44], "N25": [8.78, 5.88, 8.66], "N26": [7.44, 10.06, -0.13], "N27": [10.71, 1.06, 9.57], "N28": [4.09, 0.1, 4.29], "N29": [2.78, 10.25, 1.85], "N30": [2.93, 9.82, 6.92], "N31": [2.13, 4.4, 4.07], "N32": [8.01, 3.86, 4.06], "N33": [10.63, 3.36, 5.56], "N34": [4.58, 7.02, 0.16], "N35": [9.26, 3.08, 7.87], "N36": [-0.98, 0.41, 3.71], "N37": [7.49, 3.8, 10.07], "N38": [7.73, 6.61, -0.03], "N39": [6.3, 3.1, 7.65], "O40": [0.54, 2.04, 8.01], "O41": [11.2, 4.92, 7.79], "O42": [0.82, 2.33, 11.0], "O43": [6.53, 8.11, 1.75], "O44": [3.91, 3.89, 6.26], "O45": [6.66, 2.59, 2.12], "O46": [4.42, 1.39, 6.95], "O47": [11.1, 9.52, 8.19], "O48": [9.49, 1.88, 0.83], "O49": [5.96, 2.63, 5.14], "O50": [1.79, 2.24, 2.57], "O51": [4.78, 4.09, 9.86], "O52": [4.21, 9.72, 10.9], "O53": [8.69, 5.34, 6.08], "O54": [2.98, 4.32, 1.33], "O55": [10.85, 6.48, 3.82], "O56": [11.58, 5.56, 1.39], "O57": [7.63, 0.85, 3.7], "O58": [8.05, 1.13, 6.52], "O59": [10.55, 3.53, 2.95], "O60": [0.82, 8.05, 5.99], "O61": [8.17, 8.98, 4.8], "O62": [8.71, 8.35, 9.28], "O63": [10.08, 4.25, 10.18], "O64": [1.64, 4.99, 6.46], "O65": [6.53, 10.06, 6.5], "O66": [4.14, 8.42, 3.0], "O67": [2.09, 8.86, 9.95], "O68": [10.26, 7.17, 10.86], "O69": [8.84, 4.33, 1.4], "O70": [5.84, 1.65, 9.82], "O71": [10.96, 9.1, 3.27], "O72": [1.96, 2.2, 5.59], "O73": [1.64, 7.04, 2.75], "O74": [5.02, 5.92, 3.86], "O75": [0.81, 6.73, 8.41], "O76": [0.7, 11.24, 0.86], "O77": [10.0, 7.54, 6.67], "O78": [10.16, 10.33, -0.39], "O79": [4.31, 3.11, 3.25], "O80": [2.22, 4.58, 9.08], "O81": [7.4, 7.52, 6.89], "O82": [6.23, 10.66, 1.88], "O83": [4.2, 1.37, 1.28], "O84": [5.68, 8.14, 5.05], "O85": [5.38, 10.52, 8.83], "O86": [10.32, 10.22, 5.98], "O87": [8.74, 9.53, 2.18], "O88": [1.95, 6.81, -0.15], "O89": [0.68, 8.61, 1.0], "Si90": [4.51, 7.39, 4.28], "Si91": [2.3, 8.82, 5.71], "Si92": [6.16, 6.86, 0.78], "Si93": [6.97, 8.68, 5.82], "Si94": [10.39, 0.79, 0.0], "Si95": [8.6, 9.83, 9.92], "Si96": [8.82, 6.91, 10.03], "Si97": [7.32, 9.5, 1.47], "Si98": [8.88, 4.2, 9.13], "Si99": [0.72, 1.46, 9.56], "Si100": [10.81, 3.46, 7.26], "Si101": [5.08, 2.83, 6.51], "Si102": [8.71, 6.62, 7.13], "Si103": [3.57, 9.97, 3.29], "Si104": [2.44, 3.81, 5.62], "Si105": [7.65, 4.93, 0.45], "Si106": [1.17, 5.21, 8.08], "Si107": [10.91, 8.87, 6.72], "Si108": [6.04, 3.24, 9.4], "Si109": [2.82, 3.57, 2.73], "Nb110": [3.27, 5.1, 10.76]}}, "gap_in_hse06_ev": 4.17, "gap_in_r2scan_ev": 3.25, "levels": [{"charges": "+1/0", "above_valence_edge_in_hse06_ev": 3.37, "below_conduction_edge_in_hse06_ev": 0.8, "above_valence_edge_in_r2scan_ev": 2.84}, {"charges": "0/−1", "above_valence_edge_in_hse06_ev": 3.41, "below_conduction_edge_in_hse06_ev": 0.76, "above_valence_edge_in_r2scan_ev": 2.7, "notes_on_hse06": ["Here a carrier lies mainly on the film's atoms beyond the defect's first neighbours at charge −1, in a trap that the film has anyway or that the defect made."]}], "vertical_levels": [{"from_charge": "0", "to_charge": "+1", "above_valence_edge_in_hse06_ev": 2.23, "below_conduction_edge_in_hse06_ev": 1.94}], "states_in_hse06": [{"charge": "+1", "unpaired_electrons": 0, "lowest_of_the_charges_tried_at_fermi_levels": "below 3.37 eV", "formation_energy_in_r2scan_ev": 0.62, "correction_included_in_hse06_ev": 0.04, "bonds_of_the_added_Nb": "O at 1.90, O at 1.93, N at 1.96, O at 1.97, O at 2.00 Å", "unpaired_electrons_tried_in_either_method": [0], "starts": {"HSE06": 1, "r²SCAN": 6}, "largest_force_ev_per_angstrom": 0.04, "relaxed_positions_of_atoms_that_moved_over_0.15_angstrom": {"O41": [11.34, 4.81, 7.96], "O49": [5.95, 2.8, 5.17], "O51": [4.75, 4.07, 10.0], "O52": [4.25, 9.57, 10.82], "O80": [2.41, 4.72, 9.07], "O88": [2.05, 6.66, -0.11]}}, {"charge": "0", "unpaired_electrons": 1, "carriers": "on or beside the defect", "lowest_of_the_charges_tried_at_fermi_levels": "above 3.37 eV and below 3.41 eV", "formation_energy_in_r2scan_ev": 3.46, "bonds_of_the_added_Nb": "O at 1.93, O at 2.03, O at 2.03, O at 2.05, N at 2.08 Å", "atoms_with_most_spin": [{"atom": "Nb110", "spin": 0.76}], "other_minima": [{"uncorrected_energy_over_this_in_hse06_ev": -0.18, "unpaired_electrons": 1, "carriers": "some trapped elsewhere in the film"}], "unpaired_electrons_tried_in_either_method": [1], "starts": {"HSE06": 2, "r²SCAN": 9}, "largest_force_ev_per_angstrom": 0.04, "relaxed_positions_of_atoms_that_moved_over_0.15_angstrom": {"O80": [2.35, 4.67, 9.05]}}, {"charge": "−1", "unpaired_electrons": 0, "carriers": "some trapped elsewhere in the film", "lowest_of_the_charges_tried_at_fermi_levels": "above 3.41 eV", "formation_energy_in_r2scan_ev": 6.16, "correction_included_in_hse06_ev": 0.36, "bonds_of_the_added_Nb": "O at 1.88, O at 1.92, N at 1.94, O at 1.98, O at 2.01 Å", "trapped_pairs": [{"what": "a pair of electrons", "mainly_on": [{"atom": "Hf4", "share": 0.26, "from_the_added_atom_angstrom": 6.5, "bonds": "O at 2.03, N at 2.12, N at 2.13, O at 2.19, O at 2.31 Å"}, {"atom": "Hf12", "share": 0.19, "from_the_added_atom_angstrom": 7.0, "bonds": "N at 2.03, O at 2.12, N at 2.15, O at 2.21, N at 2.22 Å"}, {"atom": "Hf8", "share": 0.16, "from_the_added_atom_angstrom": 6.3, "bonds": "O at 2.02, N at 2.15, N at 2.17, O at 2.20, N at 2.23, O at 2.57 Å"}]}], "other_minima": [{"uncorrected_energy_over_this_in_hse06_ev": 0.12, "unpaired_electrons": 2}, {"uncorrected_energy_over_this_in_hse06_ev": 1.05, "unpaired_electrons": 2, "carriers": "on or beside the defect"}, {"uncorrected_energy_over_this_in_hse06_ev": 1.36, "unpaired_electrons": 0, "carriers": "on or beside the defect"}], "unpaired_electrons_tried_in_either_method": [0, 2], "starts": {"HSE06": 4, "r²SCAN": 15}, "largest_force_ev_per_angstrom": 0.022, "relaxed_positions_of_atoms_that_moved_over_0.15_angstrom": {"Hf8": [0.86, 10.2, 2.87], "Hf12": [2.7, 0.38, 5.7], "N21": [3.15, 7.26, 5.31], "N22": [2.31, 9.67, 4.36], "N36": [-1.15, 0.52, 3.77], "O40": [0.48, 1.9, 8.02], "O41": [11.36, 4.8, 7.99], "O46": [4.33, 1.34, 6.83], "O50": [1.76, 2.45, 2.47], "O52": [4.25, 9.55, 10.81], "O54": [3.08, 4.45, 1.31], "O66": [4.22, 8.3, 3.0], "O67": [2.11, 8.74, 9.87], "O72": [1.96, 2.37, 5.62], "O80": [2.43, 4.74, 9.05], "O88": [2.06, 6.66, -0.15], "O89": [0.8, 8.55, 0.89], "Si91": [2.4, 8.71, 5.77], "Si103": [3.65, 9.84, 3.25]}}]}